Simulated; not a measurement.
{"formula": "SrRu2GeAs", "space_group": "I4mm", "property": "relaxed structure and formation energy", "method": {"name": "r²SCAN", "program": "dft", "known_error": "On compounds other than oxides and halides in our tests, it missed measured formation enthalpies by 0.06 eV per atom and volumes by 1.6% on average. Its competing phases and elements may have used any of our builds. Put on one zero, their energies agreed within 0.13 meV per atom in nine of ten, but about one magnetic run in fifty ended in another state."}, "notes": ["A learned potential took the relaxation's first steps, and DFT finished it. No distortion of lower symmetry was looked for, except any that an order of spins or orbitals brings, so the crystal may be unstable against one.", "The hull is built from a list of measured and predicted phases of these elements, in the same method. Most of those were relaxed by a learned potential and then loosely by DFT, which in a few left the potential's cell as it was.", "In our tests the cohesive energies of 22 transition metals missed by 0.4 eV per atom on average, and a compound carries its elements' errors in proportion.", "The states at the Fermi level are averaged over about 0.1 eV.", "Our list of phases has no other structure of this formula, so none was compared."], "structure": {"cell": {"a": 4.254, "c": 10.618}, "sites": [["Sr", "2a", 0, 0, 0], ["Ru", "4b", 0, 0.5, 0.2482], ["Ge", "2a", 0, 0, 0.3586], ["As", "2a", 0, 0, 0.6397]], "relaxed_in": "r²SCAN", "before_relaxation": {"source": "a calculated one from the Open Quantum Materials Database", "space_group": "I4mm", "cell": {"a": 4.286, "c": 10.67}, "sites": [["Sr", "2a", 0, 0, 0], ["Ru", "4b", 0, 0.5, 0.2482], ["Ge", "2a", 0, 0, 0.36], ["As", "2a", 0, 0, 0.6388]]}}, "values": {"formation_energy_eV_per_atom": -0.669, "energy_above_hull_meV_per_atom": 0, "cohesive_energy_eV_per_atom": 4.9, "band_gap_eV": 0.0, "states_at_fermi_level_per_eV_per_atom": 0.46, "unenhanced_sommerfeld_coefficient_mJ_per_K2_per_mol_of_atoms": 1.1, "density_g_per_cm3": 7.56, "volume_Å3_per_atom": 19.21, "magnetic_order": "none", "dimensions_of_bonding": 3, "is_polar": true, "nearest_neighbours_Å": {"Ru–As": 2.42, "Ru–Ge": 2.43, "Sr–As": 3.35}, "neighbours": {"Sr": "4 As at 3.35 Å and 4 Ge at 3.36 Å [1 more As at 3.83 Å]", "Ru": "2 As at 2.42 Å, 2 Ge at 2.43 Å and 4 Ru at 3.01 Å", "Ge": "4 Ru at 2.43 Å, 1 As at 2.98 Å and 4 Sr at 3.36 Å [1 more Sr at 3.81 Å]", "As": "4 Ru at 2.42 Å, 1 Ge at 2.98 Å and 4 Sr at 3.35 Å"}, "shortest_distances_of_other_pairs_Å": {"Sr–Ru": 3.39}, "lowest_mixture_of_other_formulas": [{"formula": "SrRu2As2", "space_group": "I4/mmm", "share_of_atoms": 0.5, "formation_energy_eV_per_atom": -0.769, "structure_is_from": "the Materials Project"}, {"formula": "SrRu2Ge2", "space_group": "Fddd", "share_of_atoms": 0.5, "formation_energy_eV_per_atom": -0.55, "structure_is_by_analogy": true}], "energy_above_that_mixture_meV_per_atom": -10}, "notes_on_the_results": {"notes": ["Through its 4 As, Sr shares edges with 4 Sr, and corners with 4 Sr (Sr–As–Sr 128°). That count leaves out Ru and Ge.", "The formation energy is relative to fcc Sr (ferromagnetic in r²SCAN, unlike the real metal; the moments lower that metal by about 8 meV per Sr atom), hcp Ru, diamond Ge and black As (not its usual form).", "The relaxed crystal is itself among the listed phases, one from OQMD.", "No lower state came from starting with parallel or opposed spins."]}, "run_times": {"relaxation_and_ground_state": ["The learned potential PET-MAD, first guess at the structure, which DFT may not use (5 atoms): 13 s on 4 vCPUs (AMD EPYC).", "r²SCAN single point, 12 runs: from 7 s (5 atoms, 128 k-points, spin-polarised) to 29 s (10 atoms, 196 k-points, spin-polarised, light settings) on 4 vCPUs, summing to 3.3 min.", "r²SCAN relaxation (5 atoms, 400 k-points, 5 steps): 14 s on 4 vCPUs (AMD EPYC).", "r²SCAN single point with band energies (5 atoms, 512 k-points, bands at 187 k-points): 35 s on 4 vCPUs (Intel Xeon).", "Together these used 17 vCPU-minutes."]}}